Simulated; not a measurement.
{"formula": "Nb2Fe3Ge", "space_group": "R-3m", "property": "plasma frequency and Fermi velocity", "method": {"name": "r²SCAN", "program": "The DFT code and BoltzTraP2 26.3.1", "known_error": "In our tests on 28 metals, its plasma frequencies missed the measured ones by 13% in the median and were mostly too high, most of all in the magnets Fe and FeSn, at 1.7 and 2.6 times the measured."}, "notes": ["BoltzTraP2 interpolated the bands from 1008 irreducible k-points. The sums over the Fermi surface are at 300 K, without spin–orbit coupling. The plasma frequency is Drude's, unscreened. All electrons are taken to have one mean free path λ, which isn't calculated. Correlations that make electrons heavier are left out.", "These are the figures of the magnetic order that is given, and can change much with that order.", "The remaining notes are on the crystal's structure and ground state.", "r²SCAN puts the magnetic metals Cr, Fe and Co too low in energy beside many of their compounds, so one that has been made can seem unstable, most of all where that element is among its competing phases.", "r²SCAN can give a metal moments that are too large, or that the real one lacks, and can choose the wrong order."], "caution": "The crystal's structure or ground state is in some doubt; see the notes after the results.", "values": {"plasma_frequency_eV": 2.69, "rms_fermi_velocity_1e5_m_per_s": 1.89, "resistivity_times_mean_free_path_1e-16_ohm_m2": 14.0, "lowest_plasma_frequency_eV": 2.56, "highest_plasma_frequency_eV": 2.92, "resistivity_times_mean_free_path_along_best_axis_1e-16_ohm_m2": 11.2, "resistivity_times_mean_free_path_along_worst_axis_1e-16_ohm_m2": 15.9}, "structure": {"cell": {"a": 4.854, "c": 12.272}, "sites": [["Nb", "6c", 0, 0, 0.375], ["Fe", "9d", 0.5, 0, 0.5], ["Ge", "3a", 0, 0, 0]], "relaxed_in": "r²SCAN", "starting_structure": "a calculated one from the Alexandria database"}, "ground_state": {"method": "r²SCAN", "program": "dft", "energy_above_hull_meV_per_atom": 29, "magnetic_order": "antiferromagnetic"}, "notes_on_the_results": {"notes": ["The plasma frequency is 2.56 eV in the ab plane and 2.92 along c, with a root mean square of 2.69. On their own k-mesh, these sums have 1.08 states per eV and atom at the Fermi level.", "The resistivity times λ is 15.9 × 10⁻¹⁶ Ω m² in the ab plane and 11.2 along c, with a harmonic mean of 14.0.", "The remaining notes are on the crystal's structure and ground state.", "Another structure of this formula, one built by analogy with a form of Nb₂Co₃Ge, in space group P6_3/mmc, lies 10 meV per atom below the crystal."]}, "run_times": {"this_property": ["r²SCAN single point with band energies, 8 runs (12 atoms, 500 k-points, spin-polarised): from 8 s (bands at 58 k-points) to 41 s (bands at 320 k-points) on 16 vCPUs, summing to 3.7 min.", "BoltzTraP2, band interpolation and Boltzmann transport, 4 runs (12 atoms, 14 bands): from 6 s (58 irreducible k-points) to 17 s (1,008 irreducible k-points) on 4 vCPUs, summing to 37 s.", "Together these used 62 vCPU-minutes."]}}